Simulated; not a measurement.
{"formula": "Y2Ir3Ge5", "space_group": "Cmc2_1", "property": "electric field gradients and quadrupole couplings", "method": {"name": "r²SCAN", "program": "dft", "known_error": "These runs use's own PAW data, which differ from the ground state's."}, "notes": ["The gradients are for atoms at rest. Vzz is the tensor's principal value of largest size. A coupling is the size of eQVzz/h, for the isotope's tabulated quadrupole moment Q (Stone, IAEA, INDC(NDS)-0833, 2021). A site's number counts its element's sites in the structure's order.", "Spin–orbit coupling is left out, which can move the gradients at and beside Ir. In our tests it moved some heavy elements' by next to nothing, and Bi's in Bi₂Se₃ by over half."], "caution": "Some of these results are doubtful; see the notes after them.", "values": {"sites": {"Y1": {"Vzz_1e21_V_per_m2": -2.49, "asymmetry": 0.49}, "Y2": {"Vzz_1e21_V_per_m2": 4.91, "asymmetry": 0.11}, "Ir1": {"Vzz_1e21_V_per_m2": 16.0, "asymmetry": 0.53, "Vzz_axis": "at 54° to its shortest bond (to Ge)", "isotope": "191Ir", "quadrupole_coupling_size_MHz": 315, "highest_NQR_line_MHz": 165}, "Ir2": {"Vzz_1e21_V_per_m2": 4.23, "asymmetry": 0.65, "Vzz_axis": "at 62° to its shortest bond (to Ge)", "isotope": "191Ir", "quadrupole_coupling_size_MHz": 83.4, "highest_NQR_line_MHz": 44.6}, "Ir3": {"Vzz_1e21_V_per_m2": 9.85, "asymmetry": 0.49, "Vzz_axis": "along c (towards a neighbouring Ge)", "isotope": "191Ir", "quadrupole_coupling_size_MHz": 194, "highest_NQR_line_MHz": 101}, "Ge1": {"Vzz_1e21_V_per_m2": 14.6, "asymmetry": 0.26, "isotope": "73Ge", "quadrupole_coupling_size_MHz": 69.3, "highest_NQR_line_MHz": 11.5}, "Ge2": {"Vzz_1e21_V_per_m2": 5.24, "asymmetry": 0.14, "isotope": "73Ge", "quadrupole_coupling_size_MHz": 24.9, "highest_NQR_line_MHz": 4.14}, "Ge3": {"Vzz_1e21_V_per_m2": 9.88, "asymmetry": 0.33, "isotope": "73Ge", "quadrupole_coupling_size_MHz": 46.8, "highest_NQR_line_MHz": 7.74}, "Ge4": {"Vzz_1e21_V_per_m2": -7.98, "asymmetry": 0.79, "isotope": "73Ge", "quadrupole_coupling_size_MHz": 37.8, "highest_NQR_line_MHz": 5.97}, "Ge5": {"Vzz_1e21_V_per_m2": -3.76, "asymmetry": 0.46, "isotope": "73Ge", "quadrupole_coupling_size_MHz": 17.8, "highest_NQR_line_MHz": 2.92}}}, "structure": {"cell": {"a": 4.196, "b": 24.61, "c": 6.84}, "sites": [["Y", "4a", 0, 0.0205, 0], ["Y", "4a", 0, 0.3241, 0.0073], ["Ir", "4a", 0, 0.1066, 0.2703], ["Ir", "4a", 0, 0.2788, 0.4966], ["Ir", "4a", 0, 0.4455, 0.2181], ["Ge", "4a", 0, 0.1001, 0.6374], ["Ge", "4a", 0, 0.2063, 0.2087], ["Ge", "4a", 0, 0.2089, 0.7853], ["Ge", "4a", 0, 0.3822, 0.5257], ["Ge", "4a", 0, 0.4521, 0.8374]], "relaxed_in": "r²SCAN", "starting_structure": "a calculated one from the Alexandria database"}, "ground_state": {"method": "r²SCAN", "program": "dft", "energy_above_hull_meV_per_atom": 43, "magnetic_order": "none"}, "notes_on_the_results": {"notes": ["At Ir2, a coarser mesh of k-points changes the gradient by 12%.", "By Löwdin's projections in the DFT code, Ir1's d orbitals hold 8.10 electrons, and dxy + dx²−y² − (dxz + dyz)/2 − dz² is +0.08, with z along the axis of Vzz; Ir2's d orbitals hold 8.06 electrons, and dxy + dx²−y² − (dxz + dyz)/2 − dz² is −0.03, with z along the axis of Vzz; Ir3's d orbitals hold 8.09 electrons, and dxy + dx²−y² − (dxz + dyz)/2 − dz² is +0.05, with z along the axis of Vzz. These counts move charge from anions to cations, so they compare only between sites with like neighbours, and to about 0.03 electron. A positive imbalance makes Vzz more positive, but uneven p orbitals, which aren't counted, often outweigh it.", "The gradient at Ir1, Ir2 and Ir3 is less sure than the known error says.", "At Y1, Y2, Ge1, Ge2, Ge3, Ge4 and Ge5, a coarser mesh of k-points may change the gradient by up to a quarter, or by 0.04 × 10²¹ V/m² where it is small.", "The remaining notes are on the crystal's structure and ground state.", "The crystal lies 43 meV per atom above another structure of this formula, one from the Materials Project in space group Ibam."]}, "run_times": {"this_property": ["r²SCAN single point with electric field gradients (20 atoms, 560 k-points): 3.0 min on 4 vCPUs (Intel Xeon).", "r²SCAN single point with electric field gradients on a coarser k-mesh as a check (20 atoms, 288 k-points): 2.0 min on 4 vCPUs (Intel Xeon).", "r²SCAN single point (20 atoms, 288 k-points): 26 s on 16 vCPUs (AMD EPYC).", "Together these used 27 vCPU-minutes."]}}